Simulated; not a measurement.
{"formula": "Sr2GaSn", "space_group": "Amm2", "property": "relaxed structure and formation energy", "method": {"name": "r²SCAN", "program": "dft", "known_error": "On alloys and other crystals with few anions or none in our tests, it missed measured formation enthalpies by 0.05 eV per atom and volumes by 1.5% on average. Its competing phases and elements may have used any of our builds. Put on one zero, their energies agreed within 0.13 meV per atom in nine of ten, but about one magnetic run in fifty ended in another state."}, "notes": ["A learned potential took the relaxation's first steps, and DFT finished it. No distortion of lower symmetry was looked for, except any that an order of spins or orbitals brings, so the crystal may be unstable against one.", "The values with spin–orbit coupling rest on a further run, with no atom moved. All the others leave it out.", "The hull is built from a list of measured and predicted phases of these elements, in the same method. Most of those were relaxed by a learned potential and then loosely by DFT, which in a few left the potential's cell as it was.", "The states at the Fermi level are averaged over about 0.1 eV.", "A label such as Sr1 counts that element's sites, in the structure's order.", "The formation energy is relative to fcc Sr (ferromagnetic in r²SCAN, unlike the real metal; the moments lower that metal by about 8 meV per Sr atom), α-Ga and grey Sn.", "Our list of phases has no other structure of this formula, so none was compared.", "r²SCAN puts grey tin, the reference for Sn, about 0.1 eV per atom too far below white tin, the metal (against the real difference in Mehl et al., arXiv:2010.07168). So a metal's formation energy can be about 0.1 eV too high for each Sn atom, as our fit to measured intermetallics also finds, with a wide scatter. That changes its energy above the hull only where elemental Sn is a competing phase."], "values": {"formation_energy_eV_per_atom": -0.677, "energy_above_hull_meV_per_atom": 32, "cohesive_energy_eV_per_atom": 3.1, "band_gap_eV": 0.0, "states_at_fermi_level_per_eV_per_atom": 0.33, "unenhanced_sommerfeld_coefficient_mJ_per_K2_per_mol_of_atoms": 0.77, "density_g_per_cm3": 4.57, "volume_Å3_per_atom": 33.04, "magnetic_order": "none", "formation_energy_with_spin_orbit_eV_per_atom": -0.678, "band_gap_with_spin_orbit_eV": 0.0, "states_at_fermi_level_with_spin_orbit_per_eV_per_atom": 0.33, "dimensions_of_bonding": 3, "is_polar": true, "nearest_neighbours_Å": {"Ga–Sn": 2.81, "Sr–Ga": 3.41, "Sr–Sn": 3.42}, "neighbours": {"Sr1": "4 Sn at 3.42 Å, 3 Ga (1 at 3.48 and 2 at 3.53 Å) and 6 Sr (2 at 4.05 and 4 at 4.25 Å)", "Sr2": "4 Ga at 3.41 Å, 3 Sn (2 at 3.49 and 1 at 3.54 Å) and 6 Sr (2 at 4.05 and 4 at 4.25 Å)", "Ga": "2 Sn at 2.81 Å (106° apart) and 7 Sr (4 at 3.41, 1 at 3.48 and 2 at 3.53 Å)", "Sn": "2 Ga at 2.81 Å (106° apart) and 7 Sr (4 at 3.42, 2 at 3.49 and 1 at 3.54 Å)"}, "lowest_mixture_of_other_formulas": [{"formula": "Sr3Ga2Sn2", "space_group": "Immm", "share_of_atoms": 0.438, "formation_energy_eV_per_atom": -0.716, "structure_is_by_analogy": true}, {"formula": "Sr2Sn", "space_group": "Pnma", "share_of_atoms": 0.375, "formation_energy_eV_per_atom": -0.753, "structure_is_from": "the Materials Project"}, {"formula": "SrGa2", "space_group": "P6/mmm", "share_of_atoms": 0.188, "formation_energy_eV_per_atom": -0.602, "structure_is_from": "the Materials Project"}], "energy_above_that_mixture_meV_per_atom": 32}, "structure": {"cell": {"a": 4.499, "b": 4.862, "c": 12.084}, "sites": [["Sr", "2a", 0, 0, 0], ["Sr", "2b", 0.5, 0, 0.2792], ["Ga", "2a", 0, 0, 0.712], ["Sn", "2b", 0.5, 0, 0.572]], "relaxed_in": "r²SCAN", "before_relaxation": {"source": "a guess, made by putting other elements into another crystal's structure, and relaxing or resizing it with learned potentials", "space_group": "Amm2", "cell": {"a": 4.474, "b": 4.858, "c": 12.086}, "sites": [["Sr", "2a", 0, 0, 0], ["Sr", "2b", 0.5, 0, 0.2786], ["Ga", "2a", 0, 0, 0.7126], ["Sn", "2b", 0.5, 0, 0.5714]]}}, "notes_on_the_results": {"notes": ["The relaxed crystal is itself among the listed phases, one built by analogy with a form of Sr₂GaSi.", "No lower state came from starting with parallel or opposed spins."]}, "run_times": {"relaxation_and_ground_state": ["The learned potential PET-MAD, first guess at the structure, which DFT may not use (4 atoms): 16 s on 4 vCPUs (AMD EPYC).", "r²SCAN single point, 9 runs: from 7 s (4 atoms, 240 k-points, light settings) to 32 s (8 atoms, 128 k-points, spin-polarised, light settings) on 4 vCPUs (AMD EPYC), summing to 2.5 min.", "r²SCAN relaxation (4 atoms, 270 k-points, 6 steps): 19 s on 4 vCPUs (AMD EPYC).", "r²SCAN relaxation (4 atoms, 1,600 k-points, 4 steps): 14 s on 16 vCPUs (AMD EPYC).", "r²SCAN single point with band energies (4 atoms, 320 k-points, bands at 268 k-points): 19 s on 4 vCPUs (AMD EPYC).", "r²SCAN single point with density of states (4 atoms, 1,404 k-points): 13 s on 16 vCPUs (AMD EPYC).", "r²SCAN+SOC single point with density of states (4 atoms, 1,404 k-points): 38 s on 16 vCPUs (AMD EPYC).", "Together these used 31 vCPU-minutes."]}}